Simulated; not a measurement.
{"formula": "Ag2HgGeTe2Se2", "space_group": "Fmm2", "property": "surface energy and work function", "of": {"face": "(0 0 1)", "terminations": ["half a plane of Ag, with 2 Se at 1.38 Å beneath it as cut", "half a plane of Ag, with 2 Te at 1.72 Å beneath it as cut"]}, "method": {"name": "r²SCAN+rVV10 on a slab", "program": "dft", "known_error": "In our r²SCAN tests, work functions were 0.2 eV too low on average and up to 0.7 (37 faces of 16 crystals), and five elements' mean surface energies within 21% of measurement; compounds' are untested."}, "notes": ["The surface stress is rough: in our test on one face of a metal, it went from 0.8 to 1.9 N/m with the mesh and the thickness.", "The cut leaves half of one plane on each side, and a face that ends in a whole plane can have very different values.", "The cut breaks 5.3 Ag–Se (2.61 Å) and 5.3 Ag–Te (2.75 Å) bonds per nm², for the two new faces together.", "The slab's two sides differ, so its energy and stress are their means, and any pair of numbers is in the order of the terminations.", "The slab is bare and stoichiometric. A learned potential (PET-OMat) chose its cut and starting positions, from which r²SCAN+rVV10 relaxed it, with its middle held. A reconstruction may have been missed, and no other thickness was tried.", "The values leave out spin–orbit coupling.", "The remaining notes are on the crystal's structure and ground state.", "r²SCAN+rVV10 puts Cu's and Ag's filled d levels too high, so such a compound's gap is typically 0.6 to 1.1 eV too narrow, and can close."], "caution": "Some of these results are doubtful; see the notes after them.", "structure": {"cell": {"a": 8.563, "b": 8.821, "c": 12.223}, "sites": [["Ag", "8b", 0.25, 0.25, 0], ["Hg", "4a", 0, 0, 0.2383], ["Ge", "4a", 0, 0, 0.7266], ["Te", "8c", 0, 0.2303, 0.8589], ["Se", "8d", 0.228, 0, 0.6128]], "relaxed_in": "r²SCAN+rVV10", "starting_structure": "a calculated one from the Open Quantum Materials Database", "slab": {"atoms": 24, "thickness_A": 18.3, "surface_cell": {"a": 6.15, "b": 6.15, "gamma": 91.7}}}, "values": {"mean_surface_energy_J_per_m2": 0.36, "work_function_eV": [5.17, 4.37], "mean_tensile_surface_stress_averaged_over_directions_N_per_m": 0.2, "outer_atoms_move_out_from_slab_middle_A": [{"Ag": -1.14}, {"Ag": -1.31}]}, "ground_state": {"method": "r²SCAN+rVV10", "program": "dft", "energy_above_hull_meV_per_atom": 43, "magnetic_order": "none"}, "notes_on_the_results": {"notes": ["Relaxing moves Ag atoms by up to 1.3 Å, so the values are of a face that has rearranged, and may no longer end as it was cut.", "The atoms of so soft a crystal can stay where the learned potential left them, with forces under the limit, so the outer atoms' moves are unsure."]}, "run_times": {"this_property": ["The learned potential PET-OMat, first guess at the structure, which DFT may not use (8 atoms): 8 s on 4 vCPUs (Intel Xeon).", "The learned potential PET-OMat, screening and relaxations of candidate slabs, 3 runs (at most 112 atoms): from 51 s (1 face) to 3.8 min (13 faces) on 16 vCPUs, summing to 5.5 min.", "r²SCAN+rVV10 relaxation in a fixed cell, 4 runs (cell with vacuum): from 76 s (24 atoms, 25 k-points, 7 steps) to 7.9 min (48 atoms, 20 k-points, 10 steps) on 16 vCPUs (AMD EPYC), summing to 13 min.", "r²SCAN+rVV10 single point, 7 runs: from 38 s (8 atoms, 960 k-points) to 4.9 min (48 atoms, 40 k-points, cell with vacuum) on 16 vCPUs (AMD EPYC), summing to 15 min.", "Together these used 9.0 vCPU-hours.", "These runs were for 4 cuts of its faces together."]}}